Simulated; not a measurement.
{"formula": "FrLaS2", "space_group": "P6_3/mmc", "property": "refractive index and optical absorption", "method": {"name": "r²SCAN+rVV10 by independent particles, moved to HSE06's gap, without excitons, local fields, phonons or spin–orbit coupling", "program": "dft", "known_error": "In our tests on 54 crystals with direct gaps over 1.2 eV, it missed the refractive index measured below the gap by 3% on average, while Abbe numbers were about a quarter too high, and absorption near the edge was often only half the measured."}, "notes": ["r²SCAN+rVV10 misplaces the f levels of La, so the transitions from or to them are unreliable.", "The onsets share the error of HSE06's gap. In our tests on 150 semiconductors to which it gave 1 to 4 eV, HSE06 missed the measured gap by 0.3 eV on average, and was up to about 1 eV too narrow in ionic ones.", "The remaining notes are on the crystal's structure and ground state.", "Nearly all the compounds of Fr from which the hull is built are copies of like elements' compounds, so a missing competing phase is likelier than usual.", "The gap in r²SCAN+rVV10 is typically 20 to 30% too narrow, by our tests."], "caution": "Some of these results are doubtful; see the notes after them.", "values": {"refractive_index_at_long_wavelengths": 2.17, "electronic_permittivity": 4.69, "refractive_index_at_589_nm": 2.27, "refractive_index_at_589_nm_by_polarisation": {"across c": 2.29, "along c": 2.22}, "birefringence_at_long_wavelengths": 0.061, "birefringence_at_589_nm": 0.071, "abbe_number": 15, "onset_of_direct_absorption_at_1_per_μm_eV": 3.56, "onset_above_band_gap_eV": 0.24, "onset_of_direct_absorption_at_10_per_μm_eV": 3.83, "direct_absorption_at_589_nm_per_μm": 0, "efficiency_of_an_ideal_solar_cell_0.5_μm_thick_by_direct_absorption_percent": 0.9}, "structure": {"cell": {"a": 4.319, "c": 16.358}, "sites": [["Fr", "2c", "1/3", "2/3", 0.25], ["La", "2a", 0, 0, 0], ["S", "4f", "1/3", "2/3", 0.5926]], "relaxed_in": "r²SCAN+rVV10", "starting_structure": "a guess, made by putting other elements into another crystal's structure, with its cell estimated from like compounds, by learned potentials and a fit to DFT's volumes"}, "ground_state": {"method": "r²SCAN+rVV10", "program": "dft", "energy_above_hull_meV_per_atom": 0, "magnetic_order": "none"}, "notes_on_the_results": {"notes": ["Every transition is moved up by 0.58 eV, which makes the least direct gap 3.55 eV, as in HSE06. The band gap in HSE06 is 3.32 eV, and without phonons nothing is absorbed between the two.", "The transition across r²SCAN+rVV10's least direct gap, at M, is allowed: its Kane energy 2|p|²/m is 1.62 eV, as a mean over polarisations (1.2 across c and 2.5 along c). That is summed over the 2 transitions within about 0.03 eV of the lowest.", "The polarisations' onsets lie close together: their spread, from where one reaches 1 per μm to where all do, is 0.02 eV.", "Up to 11 eV, the mean ε₂, smoothed by 0.1 eV, has peaks of 4.2 at 4.4 eV, 6.2 at 5.0 eV, 7.8 at 7.6 eV and 2.8 at 10.4 eV.", "Spin–orbit coupling, which is left out, narrows the least direct gap by 0.11 eV, and may move the onsets by as much."]}, "run_times": {"this_property": ["HSE06 single point with band energies (8 atoms, 54 k-points, bands at 3 k-points): 28 s on 16 vCPUs (Intel Xeon).", "r²SCAN+rVV10 single point with independent-particle optics, 2 runs (8 atoms, 98 k-points): 48 s (1 k-point for the optics, 44 empty bands) and 6.1 min (70 empty bands, k·p interpolation between the k-points) on 4 vCPUs (Intel Xeon).", "Together these used 35 vCPU-minutes."]}}